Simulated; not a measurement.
{"formula": "Y12Co6Al", "space_group": "Im-3", "property": "electric field gradients and quadrupole couplings", "method": {"name": "r²SCAN", "program": "dft", "known_error": "In our tests on 74 crystals, none a known magnet or with a U, 83 quadrupole couplings lay typically 10% from the measured ones, but small ones can be far off, and in four salts with nearly degenerate d orbitals Fe's Mössbauer splittings were mostly 1.6 to 3 times too large."}, "notes": ["The gradients are for atoms at rest. Vzz is the tensor's principal value of largest size. A coupling is the size of eQVzz/h, for the isotope's tabulated quadrupole moment Q (Stone, IAEA, INDC(NDS)-0833, 2021).", "The gradients are those of the magnetic state, whose order, uneven filling of the orbitals or slight distortion can give a site a gradient or an asymmetry that the structure's symmetry forbids. Where it makes a site's atoms differ, the largest is given. An NQR line leaves out the hyperfine field of that order, which would split it.", "The remaining notes are on the crystal's structure and ground state.", "r²SCAN puts the magnetic metals Cr, Fe and Co too low in energy beside many of their compounds, so one that has been made can seem unstable, most of all where that element is among its competing phases.", "r²SCAN can give a metal moments that are too large, or that the real one lacks, and can choose the wrong order."], "caution": "Some of these results are doubtful; see the notes after them.", "structure": {"cell": {"a": 9.713}, "sites": [["Y", "24g", 0, 0.1905, 0.3006], ["Co", "12e", 0.1116, 0, 0.5], ["Al", "2a", 0, 0, 0]], "relaxed_in": "r²SCAN", "starting_structure": "a calculated one from the Alexandria database"}, "values": {"sites": {"Y": {"Vzz_1e21_V_per_m2": 3.89, "asymmetry": 0.97}, "Co": {"Vzz_1e21_V_per_m2": -4.85, "asymmetry": 0.94, "Vzz_axis": "along ⟨100⟩", "isotope": "59Co", "quadrupole_coupling_size_MHz": 49.3, "highest_NQR_line_MHz": 9.57}, "Al": {"Vzz_1e21_V_per_m2": 0.0}}}, "ground_state": {"method": "r²SCAN", "program": "dft", "energy_above_hull_meV_per_atom": 19, "magnetic_order": "ferrimagnetic"}, "notes_on_the_results": {"notes": ["By Löwdin's projections, Co's d orbitals hold 7.94 electrons, and dxy + dx²−y² − (dxz + dyz)/2 − dz² is −0.03, with z along the axis of Vzz. These counts move charge from anions to cations, so they compare only between sites with like neighbours, and to about 0.03 electron. A positive imbalance makes Vzz more positive, but uneven p orbitals, which aren't counted, often outweigh it.", "At Y, a coarser mesh of k-points may change the gradient by up to a quarter, or by 0.04 × 10²¹ V/m² where it is small.", "Where the asymmetry is near 1, Vzz's sign and axis say little."]}, "run_times": {"this_property": ["r²SCAN single point with electric field gradients, 2 runs (19 atoms, spin-polarised): 69 s (6×6×6 k-mesh) and 1.7 min (8×8×8 k-mesh) on 16 vCPUs (AMD EPYC).", "r²SCAN single point (19 atoms, 6×6×6 k-mesh, spin-polarised): 67 s on 16 vCPUs (AMD EPYC).", "Together these used 64 vCPU-minutes."]}}